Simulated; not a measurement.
{"film": "amorphous In₂O₃", "defect": "one added H", "series": "Added H atoms in amorphous In₂O₃, from site to site", "method": "Plane-wave PAW DFT in our DFT code, at the one k-point (¼, ¼, ¼) and at the film's own fixed lattice. r²SCAN found the structures, with the middle of a smooth cutoff at 330 eV in the searches and then at 540 eV. HSE06, DD-PBE0 and HISS are single points at those structures, at 510 eV. DD-PBE0 has 1/ε∞ = 0.243 of exact exchange, by the film's calculated ε∞, and HISS is a double range-separated hybrid. An even number of electrons was relaxed without spin, and then tested for a lower magnetic state in r²SCAN, but in the hybrids only at saddles with a narrow gap. \"HSE06, relaxed\" is no single point, but has each structure converged again in HSE06. At each charge DFT relaxed starting structures about the site, and for a full shell that stayed there a learned potential proposed more. The lowest form at the site was taken, which needn't be the lowest in the cell. Where hops were searched, it then settled, step by step, into any lower minimum that it reaches with its electrons kept, either over less than 0.2 eV or, if that minimum is no hop away, by a way no higher than its lowest hop. Values are for the settled form unless they say otherwise. H was searched throughout one sphere, of radius 3.5 Å about an O, so its forms lie at different places. At +1 it's a hydroxyl. At −1 it was searched as H⁻ on metal, and separately as a hydroxyl beside two electrons that metals trap within 4.2 Å of the H, and a level takes the lower of those in each method unless it says otherwise. That second search mostly began by drawing two metals together as the O between them made way. It had no learned potential, hops or settling, so how fast its form arises is unknown, and charge 0 wasn't started from it. A hop moves an O or H by over 1.5 Å to another site, or changes what an H is bonded to. It keeps any trapped electrons at every minimum and saddle on its way, and in r²SCAN has a barrier back of at least 0.15 eV. Its barrier is r²SCAN's highest saddle over the start, with no zero-point energy or correction for images. Where it has several, those within 0.1 eV of that one were tested too, and some lower ones, as where its prefactor is large. Its rate adds the waiting time over any of them that lengthens the wait by a quarter or more in some method. An untested one may still be the slowest. A rate is along that one way, and counts no time in any minimum but the start. A hop's end may fall further. A single hop may be undone, so these aren't the activation energies of diffusion. Climbing-image nudged elastic bands (NEBs) ran towards the likeliest neighbouring minima. A saddle was sought at each hump, and any that converged was relaxed down both sides, until saddles, or NEBs with no hump, joined the two ends, or a few rounds had run. The lowest hops found are given, with each sort of end in turn. Rates are from harmonic transition-state theory with quantum modes and no thermal expansion, times Skodje and Truhlar's tunnelling factor for a parabolic barrier. A prefactor is one saddle's rate divided by exp(−barrier/kT), so it includes the zero-point energy, which the barrier leaves out. Every method's rate has r²SCAN's prefactor, in which any other mode within 15 cm⁻¹ of zero counts as 15. The modes are the whole cell's, at the lower cutoff. Structures and charges are r²SCAN's. In, Ga and Zn count as bonded to O within 2.65, 2.35 and 2.5 Å, and to H within 2.45, 2.2 and 2.25. A bond to O is broken or made if it passes that by 0.15 Å on both sides. Coordinates are in Å from the O, the vacant site, the H or the middle of two H.", "film's_making": "The film is modelled by 7 cubic, periodic and stoichiometric cells of 180 atoms, with no surface and no hydrogen of their own. A learned potential cooled each from a melt, at 30 K/ps from 1,900 to 700 K, at no pressure. Most compositions were cooled more slowly, but those like this one then tend to crystallise. 5 more of this film's cells were dropped for beginning to crystallise. r²SCAN relaxed the cells to zero pressure, though a cube keeps a shear stress of about 1 GPa, and aged them: it put a vacancy (neutral, and +2) or a proton at each O, or a hydride beside each metal atom, relaxed, undid that and relaxed again, and kept any form that was over 0.04 eV lower with no O–O or metal–metal bond. A wider search can still find lower ones. A sputtered or ALD film isn't made so, and its structure may differ.", "known_errors": "At 34 sites r²SCAN's search was repeated with twice the effort and another seed. Of their 50 lowest barriers, 37 stayed within 0.05 eV. The rest moved by a median of 24%, and three several-fold, mostly as the defect began in another form. At the full cutoff and with opposite finite differences, 12 hops' r²SCAN prefactors moved by 0.08 of a decade (root mean square; 20%), but the harmonic approximation itself wasn't tested. Converged again in cells eight times as large, in r²SCAN at the lower cutoff, 61 barriers moved by 0.10 eV (root mean square; 12% of their mean), and most where the defect rearranges the film widely. Nine more had saddles whose filled level lay over r²SCAN's conduction edge or within 0.3 eV of it, and at least four of those ionised. Even with their electrons kept at the defect, the nine fell by 25% on average (17% in HSE06 at those structures), and two by over 75%. At the same structures, 31 r²SCAN barriers differed in VASP by 0.05 eV (root mean square; 6%). Against the RPA at the same structures, 36 barriers of defects with H were on average 12% lower in r²SCAN, and 7 to 8% in HSE06 and DD-PBE0, while HISS's scattered by 12%. For 24 of bare vacancies, the root mean square difference was 5% in HSE06 and DD-PBE0, 10% in r²SCAN and 14% in HISS. ", "lab_check": "We found no measurement of single hops in a film, or of H⁻'s, so only H⁺'s long-range diffusion was tested. For H⁺ in crystalline In₂O₃, HSE06's diffusivity at 450 °C was 6 times the measured one, within our bar of 30 times, but its activation energy was 44% (0.21 eV) too high, which misses our bar of 25%. In amorphous InGaZnO₄, HSE06's diffusivity (a geometric mean of eight cells) was off from four measured ones by a factor of 12 (from the logarithms' root mean square), within the bar of 30, being about 12 times too low at 100 °C and 19 times too high at 400. Its activation energy was 54% (0.44 eV) over the slope through those four, which misses the bar of 25%, and the other methods' were 46 to 68% over. The search was widened after the first comparison, in which HSE06 had a factor of 14 and 61%. The four are from one study, by way of a later paper's figure, of films rich in H whose ratio we took to be 1:1:1, and don't lie on one line: deuterium's slope up to 200 °C is 0.89 eV, and H's from 300 °C is 1.29. In crystalline ZnO, where we set no bar as measured slopes disagree, HSE06's diffusivity at 300 °C was about 85 times two measured ones, which traps may lower. Models of films' anneals and transistors' drift that were built on like calculations have missed their tests against measurements.", "cell": {"atoms": "In72 O108", "side_Å": 13.46, "film's_density_g/cm³": 6.77}, "site": "cell 3, site 100, an O that was chosen at random, apart from its cell's others", "charges": [{"charge": "+1", "start": {"hydrogen_is": "a hydroxyl", "hydrogen": [{"nearest_O_Å": 0.983, "next_O_Å": 1.99, "between_those_O_Å": 2.97, "nearest_O's_metals": "In at 2.10 Å (4 O), In at 2.13 Å (5 O)", "Bader_charge_e": 0.64}]}, "search": "16 relaxations at neighbouring places, 33 NEBs and 55 saddles", "hops": [{"hop": "the proton moves to another O", "saddles_on_the_way": 1, "H_moves_Å": [0.92], "film's_change": {"furthest_move": "O by 0.33 Å", "bonds_made": "1 In–O"}, "saddle": {"its_unstable_mode_moves_most": "H", "hydrogen": [{"nearest_O_Å": 1.229, "next_O_Å": 1.28, "between_those_O_Å": 2.51, "nearest_O's_metals": "In at 2.13 Å (6 O), In at 2.18 Å (5 O), In at 2.28 Å (6 O)", "Bader_charge_e": 0.63}], "atoms_within_3.5_Å_of_the_moving_H_xyz": "H 0.00 0.00 0.00; O -1.14 0.44 0.13; O 1.18 -0.48 -0.12; O 0.19 0.22 2.70; In -1.81 -0.29 2.07; O -1.24 -1.77 -1.92; In -2.31 0.08 -1.79; In -1.50 2.53 0.35; In 2.85 0.82 -0.17; O -1.14 -2.17 1.69; O -0.62 0.85 -2.87; In 2.04 -2.35 -0.46; In -1.30 -3.00 -0.21; In 1.61 -1.24 2.75; O 2.29 2.29 1.21", "imaginary_wavenumber_cm⁻¹": 1171}, "end": {"hydrogen_is": "a hydroxyl", "hydrogen": [{"nearest_O_Å": 0.999, "next_O_Å": 1.86, "between_those_O_Å": 2.86, "nearest_O's_metals": "In at 2.14 Å (6 O), In at 2.22 Å (5 O), In at 2.31 Å (6 O)", "Bader_charge_e": 0.64}]}, "end_over_the_start_eV": {"r²SCAN": 0.17, "HSE06": 0.24, "DD-PBE0": 0.24, "HISS": 0.35, "HSE06, relaxed": 0.24}, "barrier_eV": {"r²SCAN": 0.36, "HSE06": 0.45, "DD-PBE0": 0.45, "HISS": 0.6, "HSE06, relaxed": 0.46}, "barrier's_range_across_methods": {"eV": 0.25, "percent_of_their_mean": 53}, "zero-point_change_eV": -0.14, "rates": {"100 °C": {"prefactor_THz": 350.0, "log10_of_the_rate_per_second": {"r²SCAN": 9.7, "HSE06": 8.5, "DD-PBE0": 8.5, "HISS": 6.4, "HSE06, relaxed": 8.4}, "range_in_decades": 3.3, "H's_rate_over_D's": 3.4}, "250 °C": {"prefactor_THz": 100.0, "log10_of_the_rate_per_second": {"r²SCAN": 10.6, "HSE06": 9.7, "DD-PBE0": 9.7, "HISS": 8.2, "HSE06, relaxed": 9.6}, "range_in_decades": 2.4, "H's_rate_over_D's": 2.6}, "400 °C": {"prefactor_THz": 52.0, "log10_of_the_rate_per_second": {"r²SCAN": 11.0, "HSE06": 10.3, "DD-PBE0": 10.4, "HISS": 9.2, "HSE06, relaxed": 10.3}, "range_in_decades": 1.9, "H's_rate_over_D's": 2.2}}}, {"hop": "the proton moves to another O", "saddles_on_the_way": 4, "at_the_highest": "H turns on its O", "H_moves_Å": [3.73], "film's_change": {"furthest_move": "In by 1.24 Å", "move_over_0.5_Å": "1 In and 2 O", "bonds_broken": "3 In–O", "bonds_made": "3 In–O"}, "saddle": {"its_unstable_mode_moves_most": "H", "hydrogen": [{"nearest_O_Å": 0.964, "next_O_Å": 2.31, "between_those_O_Å": 3.15, "nearest_O's_metals": "In at 2.13 Å (5 O), In at 2.21 Å (6 O)", "Bader_charge_e": 0.53}], "atoms_within_3.5_Å_of_the_moving_H_xyz": "H 0.00 0.00 0.00; O -0.96 -0.07 0.03; O 1.86 1.06 0.86; In 1.44 1.52 -1.13; In -0.97 -1.38 1.71; O 0.99 -2.09 0.88; In -1.91 1.93 -0.13; O -0.16 2.78 -1.09; In 2.63 -0.80 1.28; O 1.13 -1.65 -2.33; O -1.19 2.35 1.78", "imaginary_wavenumber_cm⁻¹": 435}, "end": {"hydrogen_is": "a hydroxyl", "hydrogen": [{"nearest_O_Å": 0.973, "next_O_Å": 2.64, "between_those_O_Å": 3.52, "nearest_O's_metals": "In at 2.26 Å (5 O), In at 2.31 Å (5 O), In at 2.33 Å (6 O)", "Bader_charge_e": 0.58}]}, "end_over_the_start_eV": {"r²SCAN": 0.31, "HSE06": 0.16, "DD-PBE0": 0.17, "HISS": 0.08, "HSE06, relaxed": 0.15}, "barrier_eV": {"r²SCAN": 1.09, "HSE06": 0.89, "DD-PBE0": 0.91, "HISS": 0.77, "HSE06, relaxed": 0.87}, "barrier's_range_across_methods": {"eV": 0.32, "percent_of_their_mean": 36}, "zero-point_change_eV": 0.05, "rates": {"100 °C": {"prefactor_THz": 1.6, "log10_of_the_rate_per_second": {"r²SCAN": -2.6, "HSE06": 0.1, "DD-PBE0": -0.1, "HISS": 1.8, "HSE06, relaxed": 0.5}, "range_in_decades": 4.3, "H's_rate_over_D's": 1.3}, "250 °C": {"prefactor_THz": 2.2, "log10_of_the_rate_per_second": {"r²SCAN": 1.8, "HSE06": 3.7, "DD-PBE0": 3.6, "HISS": 4.9, "HSE06, relaxed": 4.0}, "range_in_decades": 3.1, "H's_rate_over_D's": 1.3}, "400 °C": {"prefactor_THz": 2.6, "log10_of_the_rate_per_second": {"r²SCAN": 4.2, "HSE06": 5.7, "DD-PBE0": 5.6, "HISS": 6.6, "HSE06, relaxed": 5.9}, "range_in_decades": 2.4, "H's_rate_over_D's": 1.3}}}, {"hop": "the proton moves to another O", "saddles_on_the_way": 1, "H_moves_Å": [1.53], "film's_change": {"furthest_move": "O by 0.59 Å", "move_over_0.5_Å": "1 O", "bonds_made": "1 In–O"}, "saddle": {"its_unstable_mode_moves_most": "H", "hydrogen": [{"nearest_O_Å": 1.232, "next_O_Å": 1.25, "between_those_O_Å": 2.45, "nearest_O's_metals": "In at 2.08 Å (4 O), In at 2.14 Å (5 O), In at 2.52 Å (5 O)", "Bader_charge_e": 0.61}], "atoms_within_3.5_Å_of_the_moving_H_xyz": "H 0.00 0.00 0.00; O 1.07 0.40 -0.46; O -0.86 -0.68 0.58; In 1.38 -0.10 1.99; O -0.05 1.39 2.10; O -1.84 1.75 -0.50; In -2.01 0.91 1.37; In -1.54 -1.84 -1.00; In 1.92 -1.40 -1.06; O 1.88 -1.89 0.95; O -1.55 -0.58 -2.67; O 0.36 -2.75 -1.55; In 2.55 1.92 -0.80", "imaginary_wavenumber_cm⁻¹": 1121}, "end": {"hydrogen_is": "a hydroxyl", "hydrogen": [{"nearest_O_Å": 1.002, "next_O_Å": 1.73, "between_those_O_Å": 2.7, "nearest_O's_metals": "In at 2.10 Å (5 O), In at 2.15 Å (5 O), In at 2.63 Å (5 O)", "Bader_charge_e": 0.62}]}, "end_over_the_start_eV": {"r²SCAN": 0.96, "HSE06": 0.96, "DD-PBE0": 0.96, "HISS": 1.01, "HSE06, relaxed": 0.95}, "barrier_eV": {"r²SCAN": 1.14, "HSE06": 1.2, "DD-PBE0": 1.2, "HISS": 1.32, "HSE06, relaxed": 1.18}, "barrier's_range_across_methods": {"eV": 0.18, "percent_of_their_mean": 15}, "zero-point_change_eV": -0.12, "rates": {"100 °C": {"prefactor_THz": 730.0, "log10_of_the_rate_per_second": {"r²SCAN": -0.5, "HSE06": -1.3, "DD-PBE0": -1.3, "HISS": -2.9, "HSE06, relaxed": -1.0}, "range_in_decades": 2.4, "H's_rate_over_D's": 3.9}, "250 °C": {"prefactor_THz": 230.0, "log10_of_the_rate_per_second": {"r²SCAN": 3.4, "HSE06": 2.8, "DD-PBE0": 2.8, "HISS": 1.6, "HSE06, relaxed": 3.0}, "range_in_decades": 1.7, "H's_rate_over_D's": 2.8}, "400 °C": {"prefactor_THz": 120.0, "log10_of_the_rate_per_second": {"r²SCAN": 5.5, "HSE06": 5.1, "DD-PBE0": 5.1, "HISS": 4.2, "HSE06, relaxed": 5.3}, "range_in_decades": 1.3, "H's_rate_over_D's": 2.3}}}]}, {"charge": "−1", "start": {"hydrogen_is": "H on metal", "hydrogen": [{"nearest_O_Å": 2.372, "its_metals": "In at 1.82 Å (4 O), In at 2.03 Å (5 O)", "Bader_charge_e": -0.44}]}, "search": "22 relaxations at neighbouring places, 11 NEBs and 19 saddles", "ionising": "It can give electrons to the conduction band, as it becomes a hydroxyl. In r²SCAN the lowest such way found has its top 0.38 eV over the start. That is only an upper bound, and has no rate, since the band lies well over its true edge at this k-point. That way is lower than any hop that was found at this charge, so in r²SCAN it would probably ionise first.", "hops": [{"hop": "H moves among the metals", "saddles_on_the_way": 1, "H_moves_Å": [4.15], "film's_change": {"furthest_move": "O by 0.66 Å", "move_over_0.5_Å": "2 O", "bonds_broken": "1 In–O", "bonds_made": "3 In–O"}, "saddle": {"its_unstable_mode_moves_most": "H", "hydrogen": [{"nearest_O_Å": 2.262, "its_metals": "In at 1.99 Å (5 O), In at 2.14 Å (5 O), In at 2.40 Å (5 O)", "Bader_charge_e": -0.44}], "atoms_within_3.5_Å_of_the_moving_H_xyz": "H 0.00 0.00 0.00; In -0.78 1.83 0.02; In 0.42 -0.75 1.96; O -1.21 0.68 1.79; O 0.85 -0.65 -2.04; O -0.97 -1.98 0.92; In -1.34 -0.91 -1.77; O 1.16 1.92 -0.94; In 2.45 0.13 -0.71; O 2.25 -1.02 1.02; O -1.41 1.21 -1.92; In -2.69 -1.00 1.56; In 0.56 1.21 -3.07", "imaginary_wavenumber_cm⁻¹": 282}, "end": {"hydrogen_is": "H on metal", "hydrogen": [{"nearest_O_Å": 2.165, "its_metals": "In at 1.77 Å (5 O), In at 2.10 Å (5 O), In at 2.33 Å (5 O)", "Bader_charge_e": -0.43}]}, "end_over_the_start_eV": {"r²SCAN": 0.47, "HSE06": 0.3, "DD-PBE0": 0.31, "HISS": 0.18}, "barrier_eV": {"r²SCAN": 0.84, "HSE06": 0.76, "DD-PBE0": 0.77, "HISS": 0.8, "HSE06, relaxed": 0.76}, "barrier's_range_across_methods": {"eV": 0.08, "percent_of_their_mean": 10}, "zero-point_change_eV": -0.01, "rates": {"100 °C": {"prefactor_THz": 5.9, "log10_of_the_rate_per_second": {"HSE06": 2.5, "DD-PBE0": 2.4, "HISS": 1.9, "HSE06, relaxed": 2.6}, "range_in_decades": 0.6, "H's_rate_over_D's": 1.4}, "250 °C": {"prefactor_THz": 5.7, "log10_of_the_rate_per_second": {"HSE06": 5.4, "DD-PBE0": 5.3, "HISS": 5.0, "HSE06, relaxed": 5.5}, "range_in_decades": 0.5, "H's_rate_over_D's": 1.3}, "400 °C": {"prefactor_THz": 5.6, "log10_of_the_rate_per_second": {"HSE06": 7.0, "DD-PBE0": 7.0, "HISS": 6.7, "HSE06, relaxed": 7.1}, "range_in_decades": 0.4, "H's_rate_over_D's": 1.3}}, "notes": ["At the saddle, in r²SCAN, the highest filled level lies over the conduction edge or within 0.3 eV of it, so in a larger cell the band may take its electrons.", "At the end, relaxing in HSE06 led to another structure, with a move of 1.1 Å, so that has no value."]}, {"hop": "H moves among the metals", "saddles_on_the_way": 1, "H_moves_Å": [3.38], "film's_change": {"furthest_move": "O by 0.97 Å", "move_over_0.5_Å": "2 O", "bonds_broken": "3 In–O", "bonds_made": "2 In–O"}, "saddle": {"its_unstable_mode_moves_most": "H", "hydrogen": [{"nearest_O_Å": 2.321, "its_metals": "In at 1.83 Å (4 O)", "Bader_charge_e": -0.37}], "atoms_within_3.5_Å_of_the_moving_H_xyz": "H 0.00 0.00 0.00; In -1.30 0.08 -1.29; O -1.90 -1.29 0.34; O 1.85 0.79 1.37; O 0.57 0.20 -2.41; In -0.16 -2.47 0.65; O -0.48 2.67 -0.38; O -0.26 -1.16 2.57; In -2.04 -0.06 2.03; In 0.69 2.61 1.40; O -1.27 1.92 2.11; O 1.61 -2.68 -0.34; In 0.58 2.31 -2.19; In 1.95 -1.62 -2.11; O -3.03 1.22 -1.08; In 1.73 -0.53 2.98", "imaginary_wavenumber_cm⁻¹": 210}, "end": {"hydrogen_is": "H on metal", "hydrogen": [{"nearest_O_Å": 2.31, "its_metals": "In at 1.84 Å (4 O), In at 2.16 Å (5 O)", "Bader_charge_e": -0.44}]}, "end_over_the_start_eV": {"r²SCAN": 0.57, "HSE06": 0.47, "DD-PBE0": 0.47, "HISS": 0.45, "HSE06, relaxed": 0.46}, "barrier_eV": {"r²SCAN": 0.88, "HSE06": 0.76, "DD-PBE0": 0.76, "HISS": 0.71, "HSE06, relaxed": 0.74}, "barrier's_range_across_methods": {"eV": 0.18, "percent_of_their_mean": 23}, "zero-point_change_eV": 0.02, "rates": {"100 °C": {"prefactor_THz": 5.2, "log10_of_the_rate_per_second": {"HSE06": 2.5, "DD-PBE0": 2.4, "HISS": 3.2, "HSE06, relaxed": 2.7}, "range_in_decades": 0.7, "H's_rate_over_D's": 1.4}, "250 °C": {"prefactor_THz": 5.7, "log10_of_the_rate_per_second": {"HSE06": 5.5, "DD-PBE0": 5.4, "HISS": 5.9, "HSE06, relaxed": 5.6}, "range_in_decades": 0.5, "H's_rate_over_D's": 1.3}, "400 °C": {"prefactor_THz": 5.9, "log10_of_the_rate_per_second": {"HSE06": 7.1, "DD-PBE0": 7.1, "HISS": 7.5, "HSE06, relaxed": 7.2}, "range_in_decades": 0.4, "H's_rate_over_D's": 1.2}}, "notes": ["At the saddle, in r²SCAN, the highest filled level lies over the conduction edge or within 0.3 eV of it, so in a larger cell the band may take its electrons."]}]}], "note_on_the_runs": "A run of rough relaxations has up to four, with the time of all and the steps of the longest.", "run_times": ["rough r²SCAN relaxations of a search, in our DFT code, 10 runs (181 atoms): 173 to 604 s each on 8 vCPUs (AMD EPYC, Intel Xeon).", "rough r²SCAN bands, with their saddles and descents, in our DFT code, 44 runs (181 atoms): 275 to 2,471 s each on 8 vCPUs (AMD EPYC, Intel Xeon).", "r²SCAN saddle search and single point, in our DFT code, 6 runs (181 atoms): 345 to 750 s each on 8 vCPUs (AMD EPYC).", "single points in HSE06, DD-PBE0, HISS, with the search for lower states, in our DFT code, 10 runs (181 atoms): 39 to 153 s each on one H200.", "HSE06 saddle search and single point, in our DFT code, 5 runs (181 atoms): 30 to 43 s each on one H200.", "r²SCAN relaxation and single point, in our DFT code, 5 runs (181 atoms): 301 to 408 s each on 8 vCPUs (AMD EPYC).", "HSE06 relaxation and single point, in our DFT code, 5 runs (181 atoms): 24 to 41 s each on one H200.", "the whole cell's rough r²SCAN force constants, by finite differences, in our DFT code, 7 runs (181 atoms): 215 to 287 s each on one H200.", "the whole cell's rough r²SCAN force constants, by finite differences, in our DFT code (181 atoms): 225 s on one H100.", "single points in r²SCAN, HSE06, DD-PBE0, HISS, with the search for lower states, in our DFT code, 2 runs (181 atoms): 41 s each on one H100."]}